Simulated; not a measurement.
{"formula": "KTm2Cu3Se5", "space_group": "Cmcm", "property": "vacancy", "of": {"defect": "Se vacancy", "site": ["Se", "4c", 0, 0.7497, 0.25], "charge": 0}, "method": {"name": "r²SCAN supercell, relaxed in a fixed cell", "program": "our DFT code", "known_error": "In 25 pure metals the vacancy's energy was 0.3 eV from the measured one on average and up to 1.1 eV off, and five vacancies other than O's in compounds with a gap were 0.2 to 1.1 eV too low; no alloy or metallic compound was checked, and of magnetic compounds only two oxides, whose O vacancies were 0.3 and 0.9 eV too high."}, "notes": ["It is in a supercell of 110 atoms that repeats every 12.4 Å.", "The 4f electrons of Tm are held in the core, so a vacancy's electrons or holes can't change their number here. If they do in the real crystal, the vacancy takes less energy.", "In the compound the chemical potential of Se is at most its element's, and wherever it is lower, the vacancy costs less by as much.", "Only the neutral defect was calculated, though in a crystal with a gap a charged one may cost less.", "An element's sites are numbered in the order in which the structure lists them.", "The remaining notes are on the crystal's structure and ground state.", "Tm is calculated as trivalent, with its 4f electrons held in the core, so their moment and levels are left out. Its PAW file is pslibrary's, regenerated with an added f projector that was set by agreement with VASP.", "Tm's empty 4f level may really lie below the conduction band, and narrow the gap.", "r²SCAN puts Cu's and Ag's filled d levels too high, so such a compound's gap is typically 0.6 to 1.1 eV too narrow, and can close."], "values": {"formation_energy_with_its_atom_put_in_its_element_eV": 3.26, "the_same_with_no_atom_moved_eV": 4.18, "element_as": "trigonal Se (space group P3_121)", "change_of_net_moment_without_4f_moments_muB": 0.0}, "structure": {"cell": {"a": 4.061, "b": 14.281, "c": 16.764}, "sites": [["K", "4c", 0, 0.0619, 0.25], ["Tm", "8f", 0, 0.1926, 0.5935], ["Cu", "4c", 0, 0.3408, 0.25], ["Cu", "8f", 0, 0.4168, 0.5288], ["Se", "4c", 0, 0.7497, 0.25], ["Se", "8f", 0, 0.166, 0.0711], ["Se", "8f", 0, 0.4397, 0.1193]], "relaxed_in": "r²SCAN", "starting_structure": "a calculated one from the Materials Project"}, "ground_state": {"method": "r²SCAN", "program": "our DFT code", "energy_above_hull_meV_per_atom": 6, "magnetic_order_without_4f_moments": "none"}, "notes_on_the_results": {"notes": ["Of the sites that DFT relaxed, the cheapest is Se1.", "Relaxing moves the nearest atoms: 2 Cu by 0.82 Å inwards; 2 Tm by 0.05 Å outwards. The distances that shorten by 0.4 Å or more, to under 3.6 Å, are 4 Cu–Tm from 3.35 to 2.95 Å and 1 Cu–Cu from 4.06 to 2.46 Å.", "The crystal's gap in r²SCAN is 1.38 eV, and the vacancy leaves no level deep in it, and no free electrons or holes. Its filled levels lie in the valence band or near it, so any electrons that it frees lie that low, which doesn't rule out a deep donor.", "A learned potential (PET-OMat) gave DFT its first guesses, and found no other low minimum by pushing the atoms around this vacancy. From the undistorted crystal, DFT reached the same energy. Also relaxed: Se2 from a pushed guess, 0.41 eV higher (its largest move is Cu's 2.43 Å and its shortest new contact is Cu–Cu at 2.44 Å); Se2 from its first guess, 0.44 eV higher (its largest move is Cu's 0.86 Å and its shortest new contact is Cu–Cu at 2.40 Å); Se3, 0.69 eV higher (its largest move is Cu's 0.53 Å and its shortest new contact is Cu–Tm at 2.88 Å)."]}, "run_times": {"this_property": ["The learned potential PET-OMat, relaxations of a supercell with a vacancy (109 atoms, 3 defect positions): 2.9 min on 16 vCPUs (AMD EPYC).", "Our DFT code, r²SCAN relaxation in a fixed cell, 8 runs (4 k-points): from 64 s (110 atoms, 5 steps) to 2.2 min (109 atoms, 5 steps) on 16 vCPUs, summing to 12 min.", "Our DFT code, r²SCAN single point, 18 runs (109 atoms): from 35 s (4 k-points) to 2.8 min (4 k-points, spin-polarised) on 16 vCPUs, summing to 25 min.", "Our DFT code, r²SCAN single point, 2 runs (22 atoms): 40 s (20 k-points) and 42 s (40 k-points) on 4 vCPUs (Intel Xeon).", "Together these used 11 vCPU-hours.", "Its runs, timed or not, include those on the perfect crystal, but not any shared ones behind its element's energy."]}}